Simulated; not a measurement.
{"formula": "HfCo6As4", "space_group": "P-6m2", "property": "a calculation that gave no result", "of": {"calculation": "magnetocrystalline anisotropy", "settings": {"functional": "r2SCAN", "self-consistent": false}}, "method": {"name": "magnetocrystalline anisotropy, for the crystal as relaxed in r²SCAN", "program": "dft"}, "notes": ["The remaining notes are on the crystal's structure and ground state.", "r²SCAN puts the magnetic metals Cr, Fe and Co too low in energy beside many of their compounds, so one that has been made can seem unstable, most of all where that element is among its competing phases.", "r²SCAN can give a metal moments that are too large, or that the real one lacks, and can choose the wrong order."], "caution": "The crystal's structure or ground state is in some doubt; see the notes after the results.", "structure": {"cell": {"a": 6.758, "c": 3.597}, "sites": [["Hf", "1a", 0, 0, 0], ["Co", "3j", 0.5331, 0.4669, 0], ["Co", "3k", 0.1991, 0.8009, 0.5], ["As", "1c", "1/3", "2/3", 0], ["As", "3k", 0.8135, 0.1865, 0.5]], "relaxed_in": "r²SCAN", "starting_structure": "a calculated one from the Alexandria database"}, "ground_state": {"method": "r²SCAN", "program": "dft", "energy_above_hull_meV_per_atom": 75, "magnetic_order": "antiferromagnetic", "kind_of_order_is_decided_in_this_method": false}, "notes_on_the_results": {"notes": ["The anisotropy is not settled, since spin–orbit coupling cants the spins or mixes the levels too strongly for second variation to hold. Second variation gives K = 3.59 MJ/m³, which isn't given as a value. Spin–orbit coupling is added to the collinear state by second variation. In r²SCAN the spin moments within atomic spheres are Hf ±0.04; Co1 ±1.03 and ±0.98; Co2 ±0.88 and ±0.77 μB. The finest k-mesh has 4,374 points, with 158 empty bands and a smearing of 0.1 eV.", "The remaining notes are on the crystal's structure and ground state.", "The magnetic order is undecided, since the lowest states are too close to rank with confidence.", "In its magnetic order, a distortion shifts atoms by up to 0.02 Å, which is averaged out in the structure that is given."]}, "run_times": {"this_calculation": ["r²SCAN single point with force-theorem magnetic anisotropy, 2 runs (22 atoms, 162 k-points, spin-polarised): 6.4 min and 24 min (1,296-point k-mesh for the non-self-consistent bands) on 16 vCPUs (Intel Xeon).", "r²SCAN single point with force-theorem magnetic anisotropy (22 atoms, 162 k-points, 4,374-point k-mesh for the non-self-consistent bands, spin-polarised): 53 min on 32 vCPUs (Intel Xeon).", "pymatgen, Ewald sums of magnetic dipoles: 1 s on 4 vCPUs (AMD EPYC).", "Together these used 37 vCPU-hours."]}}